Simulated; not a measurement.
{"formula": "MnPtI6", "space_group": "P-31m", "property": "magnetocrystalline anisotropy and orbital moments", "method": {"name": "r²SCAN with spin–orbit coupling, in the projected form, by second variation", "program": "dft", "known_error": "On insulators with first-row d³ or high-spin d⁵ ions in our tests, it missed the measured anisotropy by up to 0.35 meV per magnetic atom. On eight of those in the DFT code, second variation missed by up to 0.13 meV, which was half of that crystal's measured value, and gave the wrong sign for one with a tiny anisotropy. r²SCAN has no unique form for spins that can tilt. On 60 random magnets with small cells, in the DFT code but with older PAW data and coarser k-meshes, the spin–orbit part in its multicollinear form, which we trust less, differed from the projected form's by a median of 21%, and had the other sign for 6. In the projected form, second variation came within 10% of self-consistent runs for 56 of the 58 of those that had both."}, "notes": ["In the calculated order, spins are opposed in all of the Mn–Mn pairs at 6.91 Å and in none at 6.98 Å. The real crystal's pattern can be another.", "Spin–orbit coupling is added to the collinear state by second variation. In r²SCAN the spin moments within atomic spheres are Mn ±4.49 μB. This calculation leaves out the U, so its moments and gap differ from the ground state's. Without spin–orbit coupling, and on a rough k-mesh, the gap is about 0.9 eV.", "With so heavy an element, second variation can be a third off a self-consistent result.", "None of the insulators with first-row d³ or high-spin d⁵ ions that we set against measurement had a measured anisotropy over 0.3 meV per magnetic atom. Where the calculated one was larger, PBE and r²SCAN have differed by as much as a factor of two or three.", "The anisotropy is for 0 K, and includes the dipolar energy. We haven't tested the orbital moments against measurements.", "The remaining notes are on the crystal's structure and ground state.", "In our tests on five chlorides and bromides, the gap in r²SCAN with a U was up to 1.5 eV too narrow.", "With spin–orbit coupling a gap in r²SCAN+U+rVV10 is usually too narrow, so it needn't be nearer the real one than the gap without.", "r²SCAN+U+rVV10 can choose the wrong magnetic order, or give one to a crystal that really has none."], "caution": "The crystal's structure or ground state is in some doubt; see the notes after the results.", "values": {"anisotropy_constant_MJ_per_m3": -0.33, "anisotropy_energy_meV_per_magnetic_atom": -0.59, "easy_plane_at_right_angles_to": "c", "direction_is_clear_of_the_known_error": true, "orbital_moments_μB": {"spins along c": {"Mn": 0.037, "I": -0.003}, "spins along [1 −1 0]": {"Mn": 0.026, "I": 0.0}}}, "structure": {"cell": {"a": 6.979, "c": 6.906}, "sites": [["Mn", "1a", 0, 0, 0], ["Pt", "1b", 0, 0, 0.5], ["I", "6k", 0.3135, 0, 0.2709]], "relaxed_in": "r²SCAN+U+rVV10 (U = 1.7 eV on Mn)", "starting_structure": "a calculated one from the Alexandria database"}, "ground_state": {"method": "r²SCAN+U+rVV10", "program": "dft", "energy_above_hull_meV_per_atom": 36, "magnetic_order": "antiferromagnetic"}, "notes_on_the_results": {"notes": ["The spins lie in the plane at right angles to c. Along c they cost 0.59 meV per magnetic atom more, so K = −0.325 MJ/m³, to within about 0.001 from the k-points and their smearing.", "In meV per magnetic atom, the energy along [1 −1 0] less that along c is made of −0.56 from spin–orbit coupling in second variation and −0.03 from the dipolar fields between the atoms (without a sample's shape). Half the change in each element's spin–orbit energy is Mn +0.31, Pt −0.25, I −0.84. That splits what two elements cause together equally between them, and would add up to the first part if second order were exact. Here the shares add up to −0.77, which is far from it, so they are at best a rough guide to which element causes the anisotropy.", "Orbital moments are means over a site's atoms, projected on orthogonalised (Löwdin) atomic orbitals, in second variation, and positive where parallel to the atom's spin.", "The dipolar part is summed over the spin density of the run without spin–orbit coupling. It leaves out each atom's field on itself, taking an atom to be all the points that lie nearest to it.", "In its projected form, r²SCAN sees the spin density only along the direction that is being tested, so a tilt of the spins away from that direction has no exchange field.", "The finest k-mesh has 256 points, with a smearing of 0.05 eV. The directions are compared by their free energies at that smearing. The PAW data and the cutoff, of 627 eV, are the defaults of the DFT code.", "The remaining notes are on the crystal's structure and ground state.", "The ground state's band edges weren't searched for again with spin–orbit coupling, so its gap with that may be too wide."]}, "run_times": {"this_property": ["r²SCAN single point (16 atoms, 32 k-points, spin-polarised): 32 s on 8 vCPUs (Intel Xeon).", "NumPy and SciPy, dipolar sum over the spin density: 20 s on 8 vCPUs (Intel Xeon).", "r²SCAN single point with force-theorem magnetic anisotropy, continued from the converged state, 2 runs (16 atoms, 32 k-points, spin-polarised): 82 s and 3.0 min (256-point k-mesh for the non-self-consistent bands) on 8 vCPUs (Intel Xeon).", "Together these used 42 vCPU-minutes."]}}